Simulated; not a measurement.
{"formula": "InGaAs2", "space_group": "R3m", "property": "effective masses", "method": {"name": "r²SCAN+rVV10 without spin–orbit coupling or phonons, as the bare bands' conductivity masses, averaged over each edge's carriers at 300 K", "program": "The DFT code and BoltzTraP2 26.3.1"}, "notes": ["A carrier's mass is the harmonic mean over directions.", "The distance to the next band is the least at one k-point, among the states within 0.1 eV of the edge.", "A density-of-states mass gives the effective density of states at 300 K, and can lie under the conductivity mass where a band isn't parabolic.", "Spin–orbit coupling on its heavy atoms can change the masses markedly.", "Spin–orbit coupling splits a degenerate valence top, and can make the holes' density-of-states mass lighter."], "caution": "Some of these results are doubtful; see the notes after them.", "structure": {"cell": {"a": 4.147, "c": 20.384}, "sites": [["In", "3a", 0, 0, 0], ["Ga", "3a", 0, 0, 0.4995], ["As", "3a", 0, 0, 0.1291], ["As", "3a", 0, 0, 0.619]], "relaxed_in": "r²SCAN+rVV10", "starting_structure": "a calculated one from the Alexandria database"}, "values": {"electron_mass_mₑ": 0.033, "electron_masses_by_direction_mₑ": {"in the ab plane": 0.028, "along c": 0.05}, "electron_density_of_states_mass_mₑ": 0.028, "effective_density_of_conduction_states_at_300_K_per_cm3": 1.2e+17, "conduction_bottom_at": "Γ", "distance_to_the_next_conduction_band_eV": 1.2, "hole_mass_mₑ": 0.34, "hole_masses_by_direction_mₑ": {"in the ab plane": 0.25, "along c": 1.0}, "hole_density_of_states_mass_mₑ": 0.88, "effective_density_of_valence_states_at_300_K_per_cm3": 2.1e+19, "valence_top_at": "Γ", "distance_to_the_next_valence_band_eV": 0.0}, "ground_state": {"method": "r²SCAN+rVV10", "program": "dft", "energy_above_hull_meV_per_atom": 34, "magnetic_order": "none"}, "notes_on_the_results": {"notes": ["Two bands meet at the valence top.", "The gap of these bands, 0.16 eV, is well under HSE06's with spin–orbit coupling, 0.37, so a light band's mass is probably too light.", "The remaining notes are on the crystal's structure and ground state.", "Another structure of this formula, one from Alexandria in space group I-42d, lies 25 meV per atom below the crystal.", "In r²SCAN+rVV10, a gap as narrow as this crystal's is often half the real one, or less."], "on_the_method": {"known_error": "These bands' gap is far from HSE06's, which our tests don't cover, and a light band's mass can then be off by a factor of two or more."}}, "run_times": {"this_property": ["r²SCAN+rVV10 single point with band energies, 6 runs (4 atoms, 256 k-points): from 7 s (bands at 58 k-points) to 12 s (bands at 320 k-points) on 4 vCPUs (AMD EPYC), summing to 61 s.", "BoltzTraP2, band interpolation and Boltzmann transport (4 atoms, 4 bands, 676 irreducible k-points): 34 s on 4 vCPUs (AMD EPYC).", "Together these used 6.3 vCPU-minutes."]}}